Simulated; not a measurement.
{"subject": "Diffusion of one B adatom on monolayer MoTe₂", "series": ["Adatoms on monolayer MoTe₂, in which the adatom changes", "B adatoms on free-standing monolayers, in which the monolayer changes"], "substrate": "The cell has Mo₁₆Te₃₂ and one adatom, in 14.16 × 14.16 Å at 60°, and is 19.1 Å high. The sheet is free-standing, with no atom held, and its unstrained r²SCAN+rVV10 lattice constant is 3.540 Å. The clean slab was relaxed in each semilocal method, also from one random shake, which found nothing lower by over 0.02 eV.", "method": {"r²SCAN+rVV10": "Plane-wave PAW in the DFT code, with a cutoff of 450 eV (the middle of a smooth one), 2 × 2 k-points centred on Γ, Gaussian smearing of 0.01 eV extrapolated to zero, and a dipole correction. Spin is collinear, with a free moment. Each site and saddle is converged to 0.03 eV/Å on DFT's own forces, and each saddle's DFT curvature along its path is negative or nearly zero, unless a doubt says otherwise. Forces had an SCF tolerance of 1e-6 eV an atom, which is looser than the default. Each energy had the default, and the program's search for lower electronic states.", "rev-vdW-DF2": "Converged in the same way at its own lattice constant (-0.0%), with a cutoff of 420 eV. Its points began at r²SCAN+rVV10's, and it had no search of its own for other sites or paths.", "PBEsol": "Converged in the same way at its own lattice constant (-1.4%), with a cutoff of 420 eV. Its points began at r²SCAN+rVV10's, and it had no search of its own for other sites or paths.", "HSE06+D3(BJ)": "Single points on r²SCAN+rVV10's structures, at 420 eV, with the search for lower electronic states. D3 has its published weights, under which its coefficients can jump along a path, so the barriers are HSE06's without it. Only each route's highest saddle was repeated.", "search": "The learned potential PET-MAD-S v1.6.0 and then PET-OMAD-S v1.0.0, corrected to this case's 19 r²SCAN+rVV10 points, proposed the structures. From 8 unlike places it found 1 site and traced 1 path between sites. Exchange with the surface's atoms isn't covered. Every energy here is DFT's, but which sites a saddle joins, and the stability of each point in other directions, rest on that corrected potential.", "left_out": "The energies have no zero-point or thermal part, and no spin–orbit coupling. The cell is neutral, and the surface has no defects but those named."}, "known_errors": ["Against 87 measured barriers on flat faces, mostly of metals, r²SCAN+rVV10's median error is 26% (0.08 eV), more often too high than too low, which misses our mark of 20%. Between cases that share an adatom or a substrate and differ by over 0.1 eV, it has the right order in 169 of 186 pairs, with a mean error of 47% of the mean difference. The measurements have errors too, and those of different laboratories sometimes differ severalfold. Only 9 of them aren't on metals (Ge(001), Si(001), TiO2(110), graphene), and there the median error is 31% (0.09 eV), or 26% in PBEsol.", "Against 26 measured adsorption energies of metal atoms, nearly all on metals, r²SCAN+rVV10's median error is 26% (0.53 eV; always guessing the measured median gives 15%), and it binds too strongly in 21. That misses our mark of 10%.", "A harder search from other starts, begun on another potential, was made for 10 random cases of this sort. It changed 1 of 8 barriers by over 0.03 eV (+0.03 eV), and 1 more had a value in only one of the searches. Rearranged structures are only met by chance, and it met one over 0.1 eV below the usual search's lowest in none of those cases. In one its lowest site was 0.4 eV (15%) higher.", "In 5 random cases on sheets, a wider cell changed barriers by a mean of 0.01 eV (2% of their mean size) and at most 0.02 eV, and adsorption energies by a mean of 0.03 eV (1% of their mean size) and at most 0.08 eV. In 1 case the larger cell gave no barrier."], "meanings": "An adsorption energy is from the clean slab and the free atom, and is negative where the atom binds. A barrier for hopping is the highest saddle on the lowest route that was found from the adatom's lowest site to a copy of it, less that site's energy. A structure counts as rearranged, and not as a site, if an atom of the slab has left its place, or if the adatom lies over 2 Å below where it would touch the slab from above (by covalent radii).", "doubts": ["Some of these results are doubtful; see the notes after them."], "energies_eV": {"adsorption energy": {"r²SCAN+rVV10": -2.856, "rev-vdW-DF2": -2.76, "PBEsol": -3.249, "HSE06+D3(BJ)": -2.982}, "adsorption energy in the rearranged structure": {"r²SCAN+rVV10": -4.835}}, "not_found": ["r²SCAN+rVV10 has no barrier for hopping in the easiest direction, as the paths that were tried lead down into a rearranged structure."], "agreement_between_methods": ["The adsorption energy spans 0.489 eV among these 4 methods, or 17% of their mean size.", "They agree on the sign of each energy that more than one of them gives."], "sites_and_saddles_in_r²SCAN+rVV10": {"lowest site": {"place": "the site above Mo", "nearest_neighbours_A": "1 Mo at 2.11, 2 Te at 2.16, 1 Te at 2.21", "height_over_the_clean_slab's_outermost_atom_A": 0.11, "most_displaced_atom_of_the_slab": "Te, by 0.30 Å", "adatom's_Bader_charge_e": -0.28, "adatom's_Hirshfeld_moment_muB": 0.0, "cell's_moment_muB": 1.0, "highest_filled_and_lowest_empty_level_at_the_sampled_k_points_from_the_vacuum_eV": {"r²SCAN+rVV10": [-4.36, -3.95], "HSE06+D3(BJ)": [-4.69, -3.7]}, "atoms_around_the_adatom_A": "B 0.00 0.00 0.00; Mo 0.00 -0.09 -2.11; Te 1.92 0.99 0.13; Te -1.92 0.99 0.12; Te 0.00 -2.21 -0.08; Mo 1.76 2.93 -1.89; Mo -1.77 2.93 -1.89; Te 0.00 3.98 -0.10; Mo 3.52 -0.13 -1.90; Mo -3.53 -0.13 -1.90; Mo 1.81 -3.18 -1.92; Mo -1.82 -3.18 -1.92; Te 3.55 -2.17 -0.11; Te -3.56 -2.17 -0.11"}, "rearranged structure": {"energy_over_the_lowest_site_eV": -1.979, "place": "beneath the surface", "nearest_neighbours_A": "1 Mo at 2.12, 1 Mo at 2.29, 1 Mo at 2.30", "height_over_the_clean_slab's_outermost_atom_A": -1.79, "most_displaced_atom_of_the_slab": "Mo, by 0.32 Å", "adatom's_Bader_charge_e": -0.35, "adatom's_Hirshfeld_moment_muB": 0.05, "cell's_moment_muB": 1.0, "highest_filled_and_lowest_empty_level_at_the_sampled_k_points_from_the_vacuum_eV": {"r²SCAN+rVV10": [-4.56, -4.14]}, "atoms_around_the_adatom_A": "B 0.00 0.00 0.00; Mo 1.83 1.07 0.00; Mo -0.29 -2.27 0.00; Mo -2.11 0.90 0.00; Te 1.54 -1.11 -1.74; Te 1.54 -1.11 1.74; Te -0.19 1.90 -1.74; Te -0.19 1.90 1.74; Te -2.06 -1.18 -1.81; Te -2.06 -1.18 1.81; Mo 3.33 -2.16 0.00; Mo -0.21 3.97 0.00"}}, "clean_surface": {"band_edges_on_a_Γ_centred_3x3_mesh_from_the_vacuum_eV": {"r²SCAN+rVV10": [-5.07, -3.9], "HSE06+D3(BJ)": [-5.21, -3.7]}, "the_same_at_the_k_points_of_the_adatom's_runs,_which_can_miss_the_edges": {"r²SCAN+rVV10": [-5.17, -3.78], "HSE06+D3(BJ)": [-5.31, -3.57]}}, "free_atom": {"moment_muB": {"r²SCAN+rVV10": 1.0, "rev-vdW-DF2": 1.0, "PBEsol": 1.0, "HSE06+D3(BJ)": 1.0}}, "notes_on_the_results": {"doubts": ["The search met a structure in which the atom has gone beneath the surface, or displaced or reacted with its atoms, and which is 1.98 eV lower in r²SCAN+rVV10. So any barriers are those of a metastable adatom, and the barrier to that structure, which wasn't calculated, may be lower."]}, "run_times": ["r²SCAN+rVV10 scan of a sheet's lattice constant in the DFT code (3 atoms): 17 s on 8 vCPUs (AMD EPYC).", "r²SCAN+rVV10 relaxation of a clean slab (48 atoms): 219 s on 16 vCPUs (AMD EPYC).", "search for sites and paths on the learned potential PET-MAD-S v1.6.0 (49 atoms): 81 s on 8 vCPUs (Intel Xeon).", "r²SCAN+rVV10 single points that steer the search in the DFT code, 3 runs (49 atoms): 10 to 18 s each on one H100.", "search for sites and paths on the learned potential PET-OMAD-S v1.0.0, corrected to the DFT points so far, 3 runs (49 atoms): 166 to 987 s each on 8 vCPUs (AMD EPYC, Intel Xeon).", "r²SCAN+rVV10 points that settle a minimum, and its search for lower states, in the DFT code, 2 runs (49 atoms): 41 to 49 s each on one H100.", "r²SCAN+rVV10 points that settle a saddle, and its search for lower states, in the DFT code (49 atoms): 42 s on one H100.", "r²SCAN+rVV10 single point of a clean slab, with the search for lower states, in the DFT code (48 atoms): 441 s on 16 vCPUs (Intel Xeon).", "r²SCAN+rVV10 states of a free atom in the DFT code (1 atoms): 117 s on 8 vCPUs (AMD EPYC).", "r²SCAN+rVV10 single point of a clean slab, for its band edges, in the DFT code (48 atoms): 10 s on 32 vCPUs (Intel Xeon).", "rev-vdW-DF2 scan of a sheet's lattice constant in the DFT code (3 atoms): 22 s on 8 vCPUs (AMD EPYC).", "rev-vdW-DF2 relaxation of a clean slab, 2 runs (48 atoms): 20 to 241 s each on 16 vCPUs (Intel Xeon 6975P-C, Intel Xeon Platinum 8488C).", "rev-vdW-DF2 single point of a clean slab, with the search for lower states, in the DFT code (48 atoms): 79 s on 16 vCPUs (AMD EPYC).", "rev-vdW-DF2 states of a free atom in the DFT code (1 atoms): 83 s on 8 vCPUs (AMD EPYC).", "rev-vdW-DF2 points that settle a minimum, and its search for lower states, in the DFT code (49 atoms): 52 s on one H100.", "PBEsol scan of a sheet's lattice constant in the DFT code (3 atoms): 17 s on 8 vCPUs (AMD EPYC).", "PBEsol relaxation of a clean slab, 2 runs (48 atoms): 15 to 191 s each on 16 vCPUs (AMD EPYC, Intel Xeon).", "PBEsol single point of a clean slab, with the search for lower states, in the DFT code (48 atoms): 82 s on 16 vCPUs (Intel Xeon).", "PBEsol states of a free atom in the DFT code (1 atoms): 43 s on 8 vCPUs (AMD EPYC).", "PBEsol points that settle a minimum, and its search for lower states, in the DFT code (49 atoms): 58 s on one H100.", "HSE06+D3(BJ) single point of a clean slab, with the search for lower states, in the DFT code (48 atoms): 46 s on one H100.", "HSE06+D3(BJ) states of a free atom in the DFT code (1 atoms): 96 s on 8 vCPUs (AMD EPYC).", "HSE06+D3(BJ) single point of a clean slab, for its band edges, in the DFT code (48 atoms): 9 s on one H100.", "HSE06+D3(BJ) single points, with the search for lower states, in the DFT code (49 atoms): 67 s on one H100."]}